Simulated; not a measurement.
{"formula": "Ti4InN", "space_group": "Cmcm", "property": "magnetic moments under pressure", "method": {"name": "r²SCAN, from cells of slightly less and more volume with the shape and atoms relaxed, at 0 K", "program": "dft", "known_error": "In our tests of r²SCAN on three strongly magnetic metals, the net moment's fall with pressure was within 12% of the measured one in two of them, but three times too small in YFe₂, and in 29 crystals whose d ln m/d ln V was 1 or more, another meta-GGA found no magnetic order in half, and typically differed by a factor of two in the rest."}, "caution": "The crystal's structure or ground state is in some doubt; see the notes after the results.", "values": {"log_moment_slope_with_log_volume": 5.63, "hydrostatic_bulk_modulus_GPa": 129}, "structure": {"cell": {"a": 4.417, "b": 14.23, "c": 5.828}, "sites": [["Ti", "4a", 0, 0, 0], ["Ti", "4c", 0, 0.395, 0.25], ["Ti", "8f", 0, 0.2013, 0.5042], ["In", "4c", 0, 0.608, 0.25], ["N", "4c", 0, 0.8997, 0.25]], "relaxed_in": "r²SCAN", "starting_structure": "a calculated one from the Alexandria database"}, "ground_state": {"method": "r²SCAN", "program": "dft", "energy_above_hull_meV_per_atom": 66, "magnetic_order": "ferrimagnetic", "kind_of_order_is_decided_in_this_method": false}, "notes_on_the_results": {"notes": ["With 2% less and more volume (steps of 0.02 in ln V), and the shape and atoms relaxed, in the same magnetic order, the pressure changes by +2.69 and −2.47 GPa, which is a bulk modulus of 129 GPa. Each 1% of volume changes a by 0.35%, b by 0.35% and c by 0.30%.", "The integral of the spin density's size, which is 0.38 μB per atom, changes by −11.65% when squeezed and by +10.89% when stretched, so d ln m/d ln V is 5.63. The net moment changes by +0.024 and −0.037 μB per formula unit.", "The remaining notes are on the crystal's structure and ground state.", "DFT often gives a metal weak moments that the real one lacks, so this one's may not be real."]}, "run_times": {"this_property": ["r²SCAN relaxation in a fixed cell, 6 runs (12 atoms, 480 k-points, spin-polarised): from 37 s (3 steps) to 65 s (4 steps) on 16 vCPUs (AMD EPYC), summing to 4.8 min."]}}